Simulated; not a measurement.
{"formula": "RhSnIrO6", "space_group": "P4_2nm", "property": "Mössbauer parameters", "of": {"nucleus": "193Ir"}, "method": {"name": "r²SCAN", "program": "dft", "known_error": "These runs use the DFT code's usual PAW data, as the ground state did."}, "notes": ["The hyperfine field rests on the calculated magnetic order, leaves out its orbital and dipolar parts, which can be as large, and isn't given as a value. It has hardly been tested at this nucleus, and may be several times off.", "Spin–orbit coupling is left out, which can move the gradients at and beside Sn and Ir. In our tests it moved some heavy elements' by next to nothing, and Bi's in Bi₂Se₃ by over half.", "The gradients are those of the magnetic state, whose order, uneven filling of the orbitals or slight distortion can give a site a gradient or an asymmetry that the structure's symmetry forbids.", "The gradient at Ir depends on how its open d shell is filled, which spin–orbit coupling, left out here, can change. In our tests on four salts of Fe with nearly degenerate d orbitals, the splittings were mostly 1.6 to 3 times too large.", "Where the asymmetry is near 1, the signs and Vzz's axis say little.", "The remaining notes are on the crystal's structure and ground state.", "Without a U, r²SCAN can turn an insulating oxide or halide with moments into a metal.", "The magnetic orders were compared without spin–orbit coupling, which is strong on Ir, and can change which is lowest.", "r²SCAN can give a metal moments that are too large, or that the real one lacks, and can choose the wrong order."], "structure": {"cell": {"a": 4.586, "c": 9.5}, "sites": [["Rh", "2a", 0, 0, 0], ["Sn", "2a", 0, 0, 0.3313], ["Ir", "2a", 0, 0, 0.6636], ["O", "4c", 0.1852, 0.1852, 0.8302], ["O", "4c", 0.1932, 0.1932, 0.502], ["O", "4c", 0.199, 0.199, 0.163]], "relaxed_in": "r²SCAN", "starting_structure": "a calculated one from the Alexandria database"}, "values": {"sites": {"Ir": {"isomer_shift_mm_per_s": -0.52, "quadrupole_splitting_mm_per_s": -2.76, "Vzz_1e21_V_per_m2": -16.0, "asymmetry": 0.87, "Vzz_axis": "along c", "contact_hyperfine_field_T": null}}}, "ground_state": {"method": "r²SCAN", "program": "dft", "energy_above_hull_meV_per_atom": 69, "magnetic_order": "antiferromagnetic"}, "notes_on_the_results": {"notes": ["The parameters are for atoms at rest. Velocities are for the γ ray of 73 keV. The splitting has the sign of eQVzz, for the ground level's tabulated quadrupole moment Q of +751 mb (Stone, IAEA, INDC(NDS)-0833, 2021).", "At Ir the calculation gives a contact hyperfine field of size 43.9 T.", "By Löwdin's projections in the DFT code, Ir's d orbitals hold 6.86 electrons, and dxy + dx²−y² − (dxz + dyz)/2 − dz² is −0.06, with z along the axis of Vzz. These counts move charge from anions to cations, so they compare only between sites with like neighbours, and to about 0.03 electron. A positive imbalance makes Vzz more positive, but uneven p orbitals, which aren't counted, often outweigh it.", "The isomer shift is against Ir metal, from the density at the nucleus by a straight line that is fitted to the measured shifts of 7 sites. So few sites make the known error itself unsure, and five of them are complex ions, which we calculated in salts of our own choice.", "The remaining notes are on the crystal's structure and ground state.", "We don't give the band gap with spin–orbit coupling, which is in doubt."]}, "run_times": {"this_property": ["r²SCAN single point with electric field gradients (36 atoms, 243 k-points, spin-polarised): 63 s on 16 vCPUs (Intel Xeon).", "r²SCAN single point with electric field gradients on a coarser k-mesh as a check (36 atoms, 147 k-points, spin-polarised): 5.0 min on 4 vCPUs (Intel Xeon).", "r²SCAN single point (36 atoms, 243 k-points, spin-polarised): 54 s on 16 vCPUs (AMD EPYC).", "Together these used 51 vCPU-minutes."]}}